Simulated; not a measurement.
{"formula": "LaMn2Si2B", "space_group": "P4/mmm", "property": "electric field gradients and quadrupole couplings", "method": {"name": "r²SCAN", "program": "dft", "known_error": "In our tests on 74 crystals, none a known magnet or with a U, 83 quadrupole couplings lay typically 10% from the measured ones, but small ones can be far off, and in four salts with nearly degenerate d orbitals Fe's Mössbauer splittings were mostly 1.6 to 3 times too large."}, "notes": ["The gradients are for atoms at rest. Vzz is the tensor's principal value of largest size. A coupling is the size of eQVzz/h, for the isotope's tabulated quadrupole moment Q (Stone, IAEA, INDC(NDS)-0833, 2021).", "The gradients are those of the magnetic state, whose order, uneven filling of the orbitals or slight distortion can give a site a gradient or an asymmetry that the structure's symmetry forbids. Where it makes a site's atoms differ, the largest is given. An NQR line leaves out the hyperfine field of that order, which would split it.", "The remaining notes are on the crystal's structure and ground state.", "r²SCAN can give a metal moments that are too large, or that the real one lacks, and can choose the wrong order."], "caution": "Some of these results are doubtful; see the notes after them.", "values": {"sites": {"La": {"Vzz_1e21_V_per_m2": -8.83, "asymmetry": 0.0, "isotope": "139La", "quadrupole_coupling_size_MHz": 44.0, "highest_NQR_line_MHz": 9.43}, "Mn": {"Vzz_1e21_V_per_m2": -7.36, "asymmetry": 0.21, "isotope": "55Mn", "quadrupole_coupling_size_MHz": 58.7, "highest_NQR_line_MHz": 17.5}, "Si": {"Vzz_1e21_V_per_m2": 3.07, "asymmetry": 0.0}, "B": {"Vzz_1e21_V_per_m2": 1.39, "asymmetry": 0.0, "Vzz_axis": "along c", "isotope": "11B", "quadrupole_coupling_size_MHz": 1.36, "highest_NQR_line_MHz": 0.68}}}, "structure": {"cell": {"a": 4.126, "c": 5.529}, "sites": [["La", "1a", 0, 0, 0], ["Mn", "2e", 0, 0.5, 0.5], ["Si", "2h", 0.5, 0.5, 0.2282], ["B", "1b", 0, 0, 0.5]], "relaxed_in": "r²SCAN", "starting_structure": "a calculated one, made by putting other elements into a structure from the Materials Project or the Crystallography Open Database and relaxing it with the learned potential PET-OMat"}, "ground_state": {"method": "r²SCAN", "program": "dft", "energy_above_hull_meV_per_atom": 111, "magnetic_order": "ferromagnetic", "kind_of_order_is_decided_in_this_method": false}, "notes_on_the_results": {"notes": ["By Löwdin's projections, B's p orbital along the axis of Vzz holds 0.75 electrons, and the two across it 0.95 each on average. These counts move charge from anions to cations, so they compare only between sites with like neighbours, and to about 0.03 electron. In our tests such counts followed large changes of a gradient, but not always those of about 10%.", "At La, Mn and Si, a coarser mesh of k-points may change the gradient by up to a quarter, or by 0.04 × 10²¹ V/m² where it is small.", "The remaining notes are on the crystal's structure and ground state.", "The magnetic order is undecided, since the lowest states are too close to rank with confidence."]}, "run_times": {"this_property": ["r²SCAN single point with electric field gradients, 2 runs (6 atoms, spin-polarised): 21 s (1,936 k-points) and 39 s (4,000 k-points) on 16 vCPUs (AMD EPYC).", "r²SCAN single point (6 atoms, 864 k-points, spin-polarised): 52 s on 4 vCPUs (AMD EPYC).", "Together these used 19 vCPU-minutes."]}}